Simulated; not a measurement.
{"formula": "MnFeAl12", "space_group": "Amm2", "property": "phonon-limited electrical resistivity", "method": {"name": "An attempt at harmonic phonons and their coupling to each spin's electrons by linear response in PBEsol, without spin–orbit coupling", "program": "dft", "known_error": "It leaves out magnons and disorder of the spins, and in our tests it gave 0.24 to 0.79 times the measured resistivities of seven magnets that are ordered at 300 K, and Fe's current a polarisation of 21%, against 77% measured in a film (arXiv:2412.20531)."}, "notes": ["It's in PBEsol since we don't run r²SCAN's linear response on magnets.", "The remaining notes are on the crystal's structure and ground state.", "r²SCAN puts the magnetic metals Cr, Fe and Co too low in energy beside many of their compounds, so one that has been made can seem unstable, most of all where that element is among its competing phases.", "r²SCAN can give a metal moments that are too large, or that the real one lacks, and can choose the wrong order."], "values": {"resistivity_300K_microohm_cm": null}, "structure": {"cell": {"a": 8.72, "b": 7.449, "c": 6.405}, "sites": [["Mn", "2a", 0, 0, 0], ["Fe", "2b", 0.5, 0, 0.0773], ["Al", "4c", 0.1507, 0, 0.6819], ["Al", "4c", 0.3488, 0, 0.3909], ["Al", "4d", 0, 0.1827, 0.3279], ["Al", "4e", 0.5, 0.1828, 0.7484], ["Al", "8f", 0.2513, 0.1752, 0.0359]], "relaxed_in": "r²SCAN", "starting_structure": "a calculated one from the Materials Project"}, "ground_state": {"method": "r²SCAN", "program": "dft", "energy_above_hull_meV_per_atom": 8, "magnetic_order": "antiferromagnetic"}, "notes_on_the_results": {"notes": ["No value is given. PBEsol loses its moments, so the response would be of another state than the ground state's. Either state may be the real one."]}, "run_times": {"this_property": ["PBEsol single point (28 atoms, 24 k-points, spin-polarised): 17 s on 4 vCPUs (AMD EPYC).", "PBEsol single point, 2 runs (28 atoms, 240 k-points): 18 s and 25 s (spin-polarised) on 16 vCPUs (AMD EPYC).", "PBEsol relaxation (28 atoms, 96 k-points, 5 steps): 15 s on 16 vCPUs (AMD EPYC).", "Together these used 17 vCPU-minutes."]}}